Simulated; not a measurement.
{"formula": "Cu2(PO4)F", "space_group": "C2/c", "property": "lattice thermal conductivity", "of": {"temperature_K": 600}, "method": {"name": "the phonons' Boltzmann equation with three-phonon, four-phonon and isotope scattering but none by spins, and wave-like tunnelling between branches, on forces from r²SCAN", "program": "The DFT code, phono3py 4.13 and FourPhonon 1.3, with our own scripts for the force constants", "known_error": "In our tests near 300 K, some in PBEsol, crystals that were too anharmonic for this method or had imaginary modes came out at 0.3 to 4 times the measured value."}, "notes": ["An element's sites are numbered in the order in which the structure lists them.", "Wavevectors q are in the reciprocal axes of the conventional cell.", "The remaining notes are on the crystal's structure and ground state.", "r²SCAN can choose the wrong magnetic order, or give one to a crystal that really has none."], "caution": "Some of these results are doubtful; see the notes after them.", "values": {"conductivity_W_per_m_K": null}, "structure": {"cell": {"a": 12.71, "b": 6.179, "c": 10.051, "beta": 119.2}, "sites": [["Cu", "8f", 0.0618, 0.2422, 0.0026], ["Cu", "8f", 0.1524, 0.3832, 0.3489], ["P", "8f", 0.1717, 0.1082, 0.8013], ["O", "8f", 0.0769, 0.0738, 0.6349], ["O", "8f", 0.137, 0.3046, 0.8679], ["O", "8f", 0.1824, 0.0853, 0.402], ["O", "8f", 0.2041, 0.3466, 0.1889], ["F", "8f", 0.0256, 0.3794, 0.4042]], "relaxed_in": "r²SCAN", "starting_structure": "a measured one from the Crystallography Open Database"}, "ground_state": {"method": "r²SCAN", "program": "dft", "energy_above_hull_meV_per_atom": 0, "magnetic_order": "antiferromagnetic"}, "notes_on_the_results": {"notes": ["The conductivity isn't settled, since at 600 K the calculated widths of its phonons are on average 13.4% of their frequencies, and we trust this perturbation theory only up to 8%. Without four-phonon scattering, whose calculated rates are unsure once they are so high, the mean width would be 8.0%. The fitted force constants give no imaginary phonon.", "The solution itself came to 1.15 W/(m K), as a mean over directions. That and the figures below may be far off, and count as no values. In our tests, crystals that were too anharmonic mostly came out at 0.4 to 0.9 times their measured conductivities, but CuI at 4 times. The force constants were fitted to the forces in 36 randomly displaced supercells, with Born charges found by perturbation theory with PBEsol+U, on the crystal as relaxed in that, with a U of 7 eV on Cu.", "By direction, the solution came to 1.24 W/(m K) along a, 1.16 along b and 1.15 along c, and its principal values are 1.06, 1.16 and 1.25. The lowest lies 14° from the normal to a and b.", "The forces are those of the antiferromagnetic state that was calculated, at 0 K. Its spins then have less symmetry than the crystal, so the fit averages the force constants over their domains, and misses the harmonic forces by 0.7%. Heat that the spins carry is left out, and so is their scattering of phonons. That scattering would lower the lattice's part, above all where the spins are disordered. In our test at 300 K, MnF₂, MnO and MnTe, and NiO and Fe₂O₃ with a U, came out at 0.7 to 1.4 times their measured conductivities, but Cr₂O₃ at 3.4 times.", "The heat capacity is 3.44 MJ/(m³ K). In displacements as large as classical thermal motion's, the cubic forces are 21% of the harmonic ones. The strongest bonds set that figure, which says little of a loosely held atom. Over all the modes, most of which carry little heat, the phonons' widths are on average 13.4% of their frequencies, and would be 8.0% without four-phonon scattering. Four-phonon collisions make 34% of the scattering of those that carry the heat.", "Half of the heat is carried by phonons below 145 cm⁻¹, and nine tenths below 461, in a spectrum that reaches 1133 and whose widest gap runs from 645 to 943. Half is carried by free paths of over 0.40 nm, in modes that hold 5.3% of the heat capacity. Half is carried by phonons that are faster than 1.9 km/s, and half by those that live longer than 0.25 ps. These medians follow whichever modes still carry the heat, so more scattering can raise them.", "By frequency, in steps of 200 cm⁻¹ from zero, the shares of the heat are 63, 26, 4, 1, 0 and 6%. By branch, counted from the lowest at each wavevector, the first 6 carry 10, 17, 5, 4, 1 and 1%, and the other 90 together 63%.", "These are the 8 modes with the largest shares of the heat on this mesh of 210 wavevectors, each with its number of equivalent wavevectors, its frequency, speed and lifetime, and their joint share: branch 2 at q = (0, 0, 1/5), ×2, 28 cm⁻¹, 4.0 km/s, 6.5 ps, 7.0%; branch 1 at q = (0, 0, 1/5), ×2, 23 cm⁻¹, 2.9 km/s, 5.4 ps, 2.9%; branch 3 at q = (0, 0, 1/5), ×2, 45 cm⁻¹, 5.3 km/s, 1.5 ps, 2.8%; branch 1 at q = (1/3, 0, 0), ×2, 29 cm⁻¹, 2.7 km/s, 4.2 ps, 2.4%; branch 2 at q = (0, 1/7, 0), ×2, 26 cm⁻¹, 3.2 km/s, 2.5 ps, 1.8%; branch 2 at q = (1/3, 0, 0), ×2, 37 cm⁻¹, 3.6 km/s, 1.7 ps, 1.7%; branch 2 at q = (0, 1/7, 1/5), ×4, 39 cm⁻¹, 3.0 km/s, 1.3 ps, 1.3%; branch 2 at q = (1/3, 0, −1/5), ×2, 27 cm⁻¹, 2.7 km/s, 1.5 ps, 0.9%. The modes nearest Γ also stand for the longer waves that the mesh misses, so their shares, and those of the lowest frequencies, depend on the mesh. The four-phonon rates are sampled at random, so the lifetime and share of a mode that is scattered mostly that way can be far off.", "It would be 22% higher without four-phonon scattering, the same with one isotope of each element, and the same by relaxation times, which treat every collision as resisting the flow. Tunnelling between modes gives 75% of it, or 0.86 W/(m K), which is left out of the shares of the heat above. Our own correction for the longest sound waves, which phono3py's mesh samples poorly, gives 3% of the conductivity. In grains of 100 nm, whose walls scatter every phonon, it is 1.14 W/(m K), or 99% as much. That includes 0.86 W/(m K) of tunnelling, which was calculated again with the walls' scattering added to the modes' widths. Of the heat in those grains, tunnelling aside, half is carried below 152 cm⁻¹ and nine tenths below 488, and the lowest three branches carry 29%. With tunnelling, the conductivity within such a grain is 1.23 W/(m K) along a, 1.16 along b and 1.12 along c. Tunnelling isn't calculated again for the mean values without four-phonon scattering and with one isotope of each element, but is held at 0.86 W/(m K).", "By the fitted force constants, the lowest optical mode at Γ is 33 cm⁻¹, with 85% of its kinetic energy on Cu (78% on Cu1); and the lowest mode of the waves that double the cell, at q = (1, 0, 1/2), is 44 cm⁻¹, moving the atoms mostly along b, with 89% of its kinetic energy on Cu (85% on Cu1). Under 40 cm⁻¹ the fit can be off by tens of cm⁻¹, and can hide a weak instability. A mode can be low because its atoms are heavy, so these shares needn't show which atom is held most loosely.", "At 600 K its phonons are strongly damped. Heat then also shifts their frequencies, which is left out, and can change the value by a third or more.", "A separate calculation of its harmonic spectrum, by frozen waves, found no imaginary mode at its own wavevectors.", "The remaining notes are on the crystal's structure and ground state.", "Without a U, the gap in r²SCAN of a compound with moments on an open d shell can be several times too narrow."]}, "run_times": {"this_property": ["Drawing of randomly displaced supercells: 8 s on 4 vCPUs (AMD EPYC).", "r²SCAN single point, 40 runs (spin-polarised): from 90 s (256 atoms, 2 k-points) to 11 min (320 atoms, 2×2×2 k-mesh) on 16 vCPUs (AMD EPYC), summing to 2.2 h.", "PBEsol+U single point, 3 runs (64 atoms, spin-polarised): from 31 s (18 k-points) to 60 s (60 k-points) on 16 vCPUs (AMD EPYC), summing to 2.1 min.", "PBEsol+U search for the lowest filling of the orbitals (64 atoms, 6 k-points, spin-polarised, light settings): 2.0 min on 16 vCPUs (AMD EPYC).", "PBEsol+U relaxation (64 atoms, 18 k-points, spin-polarised, 7 steps): 63 s on 16 vCPUs (AMD EPYC).", "PBEsol+U single point with band energies, 2 runs (64 atoms, 60 k-points, spin-polarised): 2.3 min (bands at 61 k-points) and 2.7 min (bands at 82 k-points) on 16 vCPUs (AMD EPYC).", "PBEsol+U DFPT permittivity and Born charges with their ground state (64 atoms, 30 k-points, 48-point k-mesh for the field's response in a reduced basis, spin-polarised): 27 min on 32 vCPUs (AMD EPYC).", "phono3py and FourPhonon, phonon Boltzmann transport with three-phonon scattering and randomly sampled four-phonon processes, after a fit of force constants to given forces (32 atoms, 210 three-phonon q-points): 10 min on 16 vCPUs (AMD EPYC).", "Together these used 54 vCPU-hours."]}}